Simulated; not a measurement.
{"formula": "PtS2", "space_group": "Fd-3m", "property": "elastic stiffness", "method": {"name": "r²SCAN, from the stresses under strains of about 1% with the atoms relaxed, at 0 K", "program": "dft", "known_error": "In our tests of r²SCAN on semiconductors and insulators without moments, the bulk modulus was typically 6% from the measured one (167 crystals), and the shear modulus 4%, mostly too high (57)."}, "notes": ["The constants are the independent ones, in Voigt's notation.", "The first three moduli are a polycrystal's, as Hill's means of Reuss's and Voigt's bounds, and they give the sound speeds and the Debye temperature. The hydrostatic bulk modulus is a single crystal's, in the limit of zero pressure. The minimum conductivity is Cahill's estimate of what vibrations alone would carry in the same solid fully disordered, at high temperature, and isn't the crystal's.", "An elastically stable crystal can still have unstable vibrations.", "The values leave out spin–orbit coupling.", "The remaining notes are on the crystal's structure and ground state.", "The gap in r²SCAN is typically 20 to 30% too narrow, by our tests."], "values": {"bulk_modulus_GPa": 59.7, "shear_modulus_GPa": 30.6, "young_modulus_GPa": 78.4, "poisson_ratio": 0.28, "elastically_stable": true, "elastic_constants_GPa": {"C11": 86.4, "C12": 46.4, "C44": 40.7}, "density_g_per_cm3": 6.89, "hydrostatic_bulk_modulus_GPa": 59.7, "bulk_modulus_bounds_GPa": [59.7, 59.7], "shear_modulus_bounds_GPa": [28.7, 32.4], "universal_anisotropy_index": 0.64, "bulk_over_shear_modulus": 1.95, "young_moduli_along_x_y_z_GPa": [54.0, 54.0, 54.0], "linear_compressibilities_along_x_y_z_per_TPa": [5.58, 5.58, 5.58], "longitudinal_sound_speed_km_per_s": 3.82, "transverse_sound_speed_km_per_s": 2.11, "mean_sound_speed_km_per_s": 2.35, "debye_temperature_K": 254, "minimum_lattice_thermal_conductivity_W_per_m_K": 0.59}, "measured": ["Measured on PtS2 (P-3m1): density 7.85 g/cm³ (300 K).", "Measured on PtS2 (hexagonal, P-3m1): density 7.66 g/cm³ (powder)."], "structure": {"origin_choice": 2, "cell": {"a": 10}, "sites": [["Pt", "16c", 0, 0, 0], ["S", "32e", 0.2385, 0.2385, 0.2385]], "relaxed_in": "r²SCAN", "starting_structure": "a calculated one from the Alexandria database"}, "ground_state": {"method": "r²SCAN", "program": "dft", "energy_above_hull_meV_per_atom": 0, "magnetic_order": "none"}, "run_times": {"this_property": ["r²SCAN relaxation in a fixed cell for the elastic constants, 3 runs (12 atoms, 4×4×4 k-mesh): from 4 s (1 step) to 10 s (3 steps) on 4 vCPUs (AMD EPYC), summing to 24 s."]}}